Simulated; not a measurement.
{"film": "amorphous Ga–Zn oxide (Ga:Zn = 1:2)", "defect": "two H in an oxygen vacancy", "series": "Pairs of H in oxygen vacancies in amorphous Ga–Zn oxide (Ga:Zn = 1:2), from site to site", "method": "Plane-wave PAW DFT in our DFT code, at the one k-point (¼, ¼, ¼) and at the film's own fixed lattice. r²SCAN found the structures, with the middle of a smooth cutoff at 330 eV in the searches and then at 540 eV. HSE06, DD-PBE0 and HISS are single points at those structures, at 510 eV. DD-PBE0 has 1/ε∞ = 0.302 of exact exchange, by the film's calculated ε∞, and HISS is a double range-separated hybrid. An even number of electrons was relaxed without spin, and then tested for a lower magnetic state in r²SCAN, but in the hybrids only at saddles with a narrow gap. \"HSE06, relaxed\" is no single point, but has each structure converged again in HSE06. At each charge DFT relaxed starting structures about the site, and for a full shell that stayed there a learned potential proposed more. The lowest form at the site was taken, which needn't be the lowest in the cell. Where hops were searched, it then settled, step by step, into any lower minimum that it reaches with its electrons kept, either over less than 0.2 eV or, if that minimum is no hop away, by a way no higher than its lowest hop. Values are for the settled form unless they say otherwise. At charge 0 only forms with both H on metals were searched, and others may lie lower. At +2, which was searched less widely, the pair is H₂, or one H on metal with a hydroxyl near it. A formation energy has the Fermi level at the conduction edge, counts O from ½O₂ and H from ½H₂ at rest, and has Kumagai and Oba's correction for a charge's images. A level (q/q′) is the Fermi level at which those charges tie. Levels are counted from the same method's conduction edge in the perfect cell, with its atoms at rest, so a negative one is in the gap and a positive one in the band. That edge is at Γ, from a 2×2×2 mesh. Electrons that spread over more than a quarter of the atoms are the band's, and give no value. Atoms' shares and charges, lengths and harmonic wavenumbers are r²SCAN's. A free energy adds the ideal gas and three modes for each atom that comes or goes, and no other change in the film's vibrations or edges. To see whether the glass itself had relaxed, each full shell's form was undone, with any missing O put back in the best of up to 25 holes. A form one hop away wasn't, and may include such a gain. It's the end of one of the lowest few hops, and others may end lower. In, Ga and Zn count as bonded to O within 2.65, 2.35 and 2.5 Å, and to H within 2.45, 2.2 and 2.25. A bond to O is broken or made if it passes that by 0.15 Å on both sides. Coordinates are in Å from the O, the vacant site, the H or the middle of two H.", "film's_making": "The film is modelled by 7 cubic, periodic and stoichiometric cells of 156 atoms, with no surface and no hydrogen of their own. A learned potential cooled each from a melt, at 30 K/ps from 1,900 to 700 K, at no pressure. Most compositions were cooled more slowly, but those like this one then tend to crystallise. 1 more of this film's cells was dropped for beginning to crystallise. r²SCAN relaxed the cells to zero pressure, though a cube keeps a shear stress of about 1 GPa, and aged them: it put a vacancy (neutral, and +2) or a proton at each O, or a hydride beside each metal atom, relaxed, undid that and relaxed again, and kept any form that was over 0.04 eV lower with no O–O or metal–metal bond. A wider search can still find lower ones. A sputtered or ALD film isn't made so, and its structure may differ.", "known_errors": "At 34 sites r²SCAN's search was repeated with twice the effort and another seed. Of their 60 forms, 49 kept their energy within 0.05 eV. Seven came out lower, by up to 0.4 eV (about 30% of r²SCAN's gap), and four higher, by up to 0.75. Forms in five compositions were relaxed again in cells eight times as large, in r²SCAN at the lower cutoff and with no new search. Some bare vacancies then gave their electrons to the band, and fell by 0.4 to 1.5 eV (30% of r²SCAN's gap or more), so the small cell can hold forms that a film wouldn't. They were all three neutral ones whose filled level lay within 0.3 eV of the conduction edge, three of 13 from there to 0.7, and seven of nine at +1 within 0.6, but none of 13 deeper forms. With electrons kept at the defect, 39 levels moved by 0.05 eV (root mean square; 4% of that gap), and 81 formation energies by 0.06, but 20 others, in which more than five atoms move over 0.5 Å, by 0.18 (15%). At the same structures, 16 r²SCAN levels differed in VASP by 0.04 eV, and 40 formation energies by 0.07 (root mean squares; 3 and 5% of the gap). From each method's conduction edge, 29 levels lay on average 0.57 eV higher in r²SCAN than in the RPA with G₀W₀'s edge, and 0.40 higher in HSE06 (19 and 14% of G₀W₀'s gap). DD-PBE0's and HISS's differed from the RPA's by 2 and 5% of it (root mean squares), though their gaps are 17% wider.", "lab_check": "We found no measured thermodynamic level or formation energy of this defect in an amorphous film, so those and their trends with composition are unchecked. HSE06's gap of amorphous InGaZnO₄ is 21% under measured ones, and DD-PBE0's and HISS's are 8 to 9% over.", "cell": {"atoms": "Ga24 Zn48 O84", "side_Å": 12.61, "film's_density_g/cm³": 5.14}, "site": "cell 3, site 113 (GaZn3), an O that was chosen at random, apart from its cell's others", "that_O_in_the_perfect_film": {"its_metals_(and_how_many_O_each_has)": "Ga at 1.92 Å (4 O), Zn at 1.96 Å (4 O), Zn at 1.99 Å (4 O), Zn at 2.09 Å (4 O)", "Bader_charge_e": -1.29, "electron's_potential_energy_over_the_mean_at_O_eV": -0.62, "atoms_within_3.5_Å_xyz": "O 0.00 0.00 0.00; Ga -0.36 1.47 -1.18; Zn 0.10 0.50 1.89; Zn -1.37 -1.42 0.27; Zn 1.70 -1.21 -0.22; O 1.05 1.55 -2.35; O -1.47 1.68 2.03; O -2.06 1.12 -1.98; O 1.36 -1.98 -1.93; O -2.08 -1.82 -1.47; O 1.20 2.36 1.71; O -0.56 3.12 -0.39; O -2.58 -1.00 1.72; O 3.28 -0.14 -0.25; O 1.94 -2.33 1.35; Zn 2.83 1.16 -1.56; Ga -0.50 3.10 1.44"}, "cell's_gap_eV": {"r²SCAN": 1.33, "HSE06": 2.56, "DD-PBE0": 3.78, "HISS": 3.45, "HSE06, relaxed": 2.59}, "calculated_static_permittivity_in_the_correction": 10.6, "charges": [{"charge": "+2", "starting_structures": "31", "hydrogen_is": "one H on metal and a hydroxyl", "hydrogen": [{"nearest_O_Å": 2.887, "its_metals": "Zn at 1.64 Å (3 O), Zn at 1.67 Å (3 O)", "other_H_Å": 3.195, "Bader_charge_e": -0.4}, {"nearest_O_Å": 1.008, "next_O_Å": 1.58, "between_those_O_Å": 2.46, "nearest_O's_metals": "Ga at 1.91 Å (4 O), Zn at 1.96 Å (3 O), Zn at 2.18 Å (5 O)", "other_H_Å": 3.195, "Bader_charge_e": 0.64}], "from_the_chosen_site_Å": 2.2, "film's_change": {"furthest_move": "O by 1.31 Å", "move_over_0.5_Å": "3 O, 1 Ga and 2 Zn", "bonds_broken": "3 Zn–O", "bonds_made": "1 Ga–O and 2 Zn–O"}, "atoms_within_3.5_Å_xyz": "Zn 0.11 1.37 -0.28; H 0.16 0.34 -1.55; H -0.16 -0.34 1.55; O 0.28 0.57 1.50; Zn -1.30 -0.47 -1.58; O 0.15 -1.89 1.49; Zn 1.93 -0.84 1.34; Zn 0.37 -2.54 -0.32; O 2.05 -1.59 -0.52; O -2.67 -0.08 -0.25; O -1.47 2.48 -0.02; O -1.46 -2.39 -1.05; Zn 2.17 -0.82 -2.26; O 1.13 3.14 -0.35; Zn -2.85 -1.90 0.44; O 3.18 0.72 1.14; Ga -3.07 1.63 0.16", "H's_wavenumbers_cm⁻¹": [2888, 1484, 1254, 1184, 911, 539], "formation_energy_eV": {"r²SCAN": 2.65, "HSE06": 2.97, "DD-PBE0": 3.94, "HISS": 3.66, "HSE06, relaxed": 2.98}, "of_which_the_images'_correction_in_r²SCAN_eV": 0.49, "to_add_for_a_free_energy_eV": {"note": "Those two gases can't be in equilibrium together. In H₂, water sets a far lower potential for O, which wasn't calculated."}}, {"charge": "+1", "starting_structures": "2, of which 1 trapped their charge elsewhere in the film and 1 gave electrons to the conduction band", "no_form": "r²SCAN found none here, and the hybrids weren't tried."}, {"charge": "0", "starting_structures": "39", "hydrogen_is": "two H on metals", "hydrogen": [{"nearest_O_Å": 2.465, "its_metals": "Zn at 1.67 Å (3 O), Zn at 1.76 Å (3 O), Zn at 1.92 Å (3 O)", "other_H_Å": 2.074, "Bader_charge_e": -0.44}, {"nearest_O_Å": 2.683, "its_metals": "Ga at 1.54 Å (3 O)", "other_H_Å": 2.074, "Bader_charge_e": -0.43}], "from_the_chosen_site_Å": 0.37, "film's_change": {"furthest_move": "Zn by 0.90 Å", "move_over_0.5_Å": "1 Zn", "bonds_broken": "3 Zn–O", "bonds_made": "2 Zn–O"}, "atoms_within_3.5_Å_xyz": "H 0.25 -0.69 0.73; H -0.25 0.69 -0.73; Zn -1.20 -1.23 0.12; Zn -0.42 0.21 2.07; Zn 1.81 -1.15 -0.28; Ga -0.41 1.97 -1.58; O -1.40 1.85 1.75; O -2.28 -1.23 -1.39; O 1.37 -1.63 -2.05; O -2.33 -0.67 1.76; O 3.17 0.17 -0.36; O 1.30 2.67 1.39; O 2.13 -2.19 1.30; O -1.35 -3.11 0.77; Ga -0.41 3.27 1.19", "H's_wavenumbers_cm⁻¹": [2048, 1380, 1149, 692, 615, 549], "formation_energy_eV": {"r²SCAN": 3.75, "HSE06": 3.59, "DD-PBE0": 3.58, "HISS": 3.66, "HSE06, relaxed": 3.59}, "a_lower_form_one_hop_away": {"hop": "from two H on metals to one H on metal and a hydroxyl", "barrier_in_r²SCAN_eV": 1.34, "formation_energy_eV": {"r²SCAN": 3.57, "HSE06": 3.47, "DD-PBE0": 3.53, "HISS": 3.71, "HSE06, relaxed": 3.46}}, "to_add_for_a_free_energy_eV": {"for its H, against 0.05 bar of H₂": {"100 °C": 0.63, "250 °C": 0.87}, "note": "Those two gases can't be in equilibrium together. In H₂, water sets a far lower potential for O, which wasn't calculated."}}], "level_(+2/0)_from_the_conduction_edge_eV": {"r²SCAN": 0.55, "HSE06": 0.31, "DD-PBE0": -0.18, "HISS": 0.0, "HSE06, relaxed": 0.3}, "that_level_with_the_lower_forms_one_hop_away_eV": {"r²SCAN": 0.46, "HSE06": 0.25, "DD-PBE0": -0.21, "HISS": 0.02, "HSE06, relaxed": 0.24}, "stable_charge_at_the_conduction_edge,_before_any_hop": {"r²SCAN": "+2", "HSE06": "+2", "DD-PBE0": "0", "HISS": "+2", "HSE06, relaxed": "+2"}, "those_methods_agree_on_it": false, "formation_energy_of_this_site's_vacancy_with_no_H,_before_any_settling_elsewhere,_by_charge_eV": {"+2": {"r²SCAN": 3.38, "HSE06": 3.66, "DD-PBE0": 4.75, "HISS": 4.58, "HSE06, relaxed": 3.69}, "0": {"r²SCAN": 3.11, "HSE06": 2.94, "DD-PBE0": 3.0, "HISS": 3.15, "HSE06, relaxed": 2.93}}, "energy_of_filling_it_from_H₂,_for_each_H,_with_electrons_at_the_conduction_edge_eV": {"from charge 0 to 0": {"r²SCAN": 0.32, "HSE06": 0.33, "DD-PBE0": 0.29, "HISS": 0.26, "HSE06, relaxed": 0.33}, "from charge +2 to 0": {"r²SCAN": 0.18, "HSE06": -0.03, "DD-PBE0": -0.58, "HISS": -0.46, "HSE06, relaxed": -0.05}}, "notes": ["At charge +2, the film doesn't go back once the defect is undone, but in r²SCAN stays 0.30 eV over where it began."], "note_on_the_runs": "A run of rough relaxations has up to four, with the time of all and the steps of the longest.", "run_times": ["rough r²SCAN relaxations of a search, in our DFT code, 29 runs (156 to 157 atoms): 56 to 1,243 s each on 4 vCPUs (AMD EPYC, Intel Xeon).", "relaxations with a learned potential, and not DFT, 2 runs (157 atoms): 5 to 7 s each on one shared H100.", "r²SCAN relaxation and single point, in our DFT code, 4 runs (156 to 157 atoms): 153 to 536 s each on 8 vCPUs (AMD EPYC, Intel Xeon).", "single points in HSE06, DD-PBE0, HISS, with the search for lower states, in our DFT code, 3 runs (156 to 157 atoms): 38 to 44 s each on one H100.", "HSE06 relaxation and single point, in our DFT code, 3 runs (156 to 157 atoms): 21 to 31 s each on one H100.", "r²SCAN force constants by finite differences, in our DFT code, 3 runs (156 to 157 atoms): 310 to 910 s each on 8 vCPUs (Intel Xeon).", "the molecule O₂ in each method, in our DFT code (2 atoms): 43 s on one H200.", "the molecule H₂ in each method, in our DFT code (2 atoms): 42 s on one H200.", "single points in r²SCAN, HSE06, DD-PBE0, HISS, with the search for lower states, in our DFT code (156 atoms): 112 s on one H100.", "single points in HSE06, with the search for lower states, in our DFT code (156 atoms): 38 s on one H100."]}